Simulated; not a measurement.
{"formula": "Zn4P6N12Te", "space_group": "I-43m", "property": "Seebeck coefficient against doping and temperature", "of": {"carriers": "holes"}, "method": {"name": "Boltzmann equation at a constant relaxation time, on HSE06's bands with spin–orbit coupling", "program": "The DFT code and BoltzTraP2 26.3.1", "known_error": "In our only tests with gaps over 1 eV in r²SCAN, on three oxides and TiCoSb, whose gaps reach 2.2 eV, it fell short of all 14 measured coefficients, typically by a third. Our tests had bands that were fitted to HSE06's levels at fewer k-points."}, "notes": ["Each mass is that of one parabolic band with as many holes and the same conductivity or Seebeck coefficient.", "While one sign of carrier conducts, the coefficient depends on how the relaxation time changes with energy, and not on its length. The second set of values has scattering in proportion to the density of states, which in doped crystals missed measurements by more, nearly always falling short, and sometimes had the wrong sign.", "Doping only moves the Fermi level in the static crystal's bands, which is crude at 10²¹ per cm³. Phonon drag and polarons are left out, and whether the crystal can be so doped or so heated isn't calculated.", "The remaining notes are on the crystal's structure and ground state.", "The gap in r²SCAN is typically 20 to 30% too narrow, by our tests.", "With spin–orbit coupling a gap in r²SCAN is usually too narrow, so it needn't be nearer the real one than the gap without."], "caution": "Some of these results are doubtful; see the notes after them.", "values": {"net_doping_per_cm3": [1e+18, 1e+19, 1e+20, 1e+21], "seebeck_coefficient_microvolt_per_K": {"300 K": [753, 555, 357, 162], "600 K": [798, 599, 401, 200], "900 K": [814, 616, 417, 215]}, "seebeck_coefficient_with_scattering_by_density_of_states_microvolt_per_K": {"300 K": [719, 521, 324, 136], "600 K": [786, 588, 389, 192], "900 K": [814, 615, 417, 218]}, "conductivity_over_relaxation_time_1e18_per_ohm_m_s": {"300 K": [0.0064, 0.064, 0.63, 5.7], "600 K": [0.0043, 0.043, 0.43, 4.0], "900 K": [0.0032, 0.032, 0.32, 3.0]}, "fermi_level_below_the_valence_band_top_eV": {"300 K": [-0.17, -0.11, -0.05, 0.02], "600 K": [-0.4, -0.28, -0.16, -0.03], "900 K": [-0.63, -0.45, -0.27, -0.09]}, "conductivity_mass_in_electron_masses": {"300 K": [4.4, 4.4, 4.5, 4.9], "600 K": [6.5, 6.5, 6.6, 7.1], "900 K": [8.8, 8.8, 8.9, 9.5]}, "seebeck_mass_in_electron_masses": {"300 K": [7.5, 7.5, 7.4, 6.8], "600 K": [5.3, 5.3, 5.2, 4.8], "900 K": [4.0, 4.0, 4.0, 3.7]}, "highest_power_factor_over_relaxation_time_1e10_W_per_m_K2_s": {"300 K": 15, "600 K": 16, "900 K": 14}, "doping_at_that_power_factor_per_cm3": {"300 K": 8e+20, "600 K": 1e+21, "900 K": 1e+21}, "seebeck_coefficient_at_that_power_factor_microvolt_per_K": {"300 K": 181, "600 K": 200, "900 K": 215}, "gap_of_these_bands_eV": 5.63}, "structure": {"cell": {"a": 8.3}, "sites": [["Zn", "8c", 0.1804, 0.1804, 0.1804], ["P", "12d", 0.25, 0.5, 0], ["N", "24g", 0.1423, 0.1423, 0.4172], ["Te", "2a", 0, 0, 0]], "relaxed_in": "r²SCAN", "starting_structure": "a guess, made by putting other elements into another crystal's structure, and relaxing or resizing it with learned potentials"}, "ground_state": {"method": "r²SCAN", "program": "dft", "energy_above_hull_meV_per_atom": 0, "magnetic_order": "none"}, "notes_on_the_results": {"notes": ["HSE06's levels were calculated at every k-point. A rough fit to them, from r²SCAN's bands, served only to choose the first of those k-points.", "The bands have a gap of 5.63 eV, against a gap of 4.88 eV in r²SCAN with spin–orbit coupling.", "Within 0.3 eV of their top, the valence bands have maxima at P (2 valleys, shared by 2 bands), at Γ (one valley, 0.08 eV lower) and at H (one valley, in one spin–orbit branch, 0.18 eV lower). Valleys with a barrier of under 15 meV between them count as one. Where the coupling parts the spins, a valley that is named for a point may lie beside it. Where two bands cross, the interpolation can make the crossing look like a valley.", "The sums count the calculated bands' states within 1.2 eV of the band edges, with BoltzTraP2's limit on the Fermi function's argument (fd._FD_XMAX) set to 60. For the second set, our script finds the mean squared velocity at each energy in bins of 0.005 meV, on up to eight randomly shifted k-meshes.", "BoltzTraP2 interpolated the bands from 48 k-points that symmetry leaves distinct, and misses further points near the edges by about 1 meV. As a check, the sums were repeated with those further points in the interpolation, with other random shifts. That changes the given tables of Seebeck coefficients and conductivities by 2% or less, with a coefficient's size taken as at least 86 μV/K and at most 500.", "The highest power factor is sought among the dopings of 10¹⁷ to 10²¹ per cm³ that give the coefficient the carriers' own sign, and leave the Fermi level within 0.5 eV of the gap. At 600 and 900 K it is still rising at one of those limits."]}, "run_times": {"this_property": ["r²SCAN+SOC single point with band energies, 5 runs (23 atoms, 32 k-points): from 10 s (bands at 2 k-points) to 46 s (bands at 70 k-points) on 16 vCPUs, summing to 1.7 min.", "Gaussian-process model of a hybrid's correction to the bands, 3 runs: 2 to 3 s each on 4 vCPUs (AMD EPYC), summing to 7 s.", "HSE06+SOC single point with band energies, 4 runs (23 atoms, 3×3×3 k-mesh, light settings): from 96 s (bands at 6 k-points) to 5.5 min (bands at 9 k-points) on 32 vCPUs, summing to 12 min.", "HSE06+SOC single point with band energies, 2 runs (23 atoms, 3×3×3 k-mesh, bands at 44 k-points, light settings): 18 to 21 min each on 32 vCPUs (Intel Xeon).", "BoltzTraP2, band interpolation and Boltzmann transport, 2 runs (23 atoms, 28 bands): 63 s (88 irreducible k-points) and 66 s (48 irreducible k-points) on 4 vCPUs (AMD EPYC).", "BoltzTraP2, band interpolation and search for valleys (23 atoms, 28 bands, 48 irreducible k-points): 3 s on 4 vCPUs (AMD EPYC).", "Together these used 28 vCPU-hours."]}}